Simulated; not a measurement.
{"formula": "Y2MnAl3", "space_group": "R-3m", "property": "optical response and colour of a metal", "method": {"name": "r²SCAN", "program": "dft", "known_error": "In our tests on 21 metals, its reflectance near 633 nm missed the measured one by 4 percentage points in the median, but by 19 to 28 in copper, TiN and AuAl₂, and in an earlier test by 38 in VN."}, "notes": ["The spectrum is that of independent particles, without local fields or spin–orbit coupling. The free electrons' damping isn't calculated, but taken as 0.1 eV. The transitions between bands are smeared by 0.1 eV, and their lifetimes, which would smooth peaks and dips, are left out.", "A reflectance is a flat surface's at normal incidence, and the colour is that of its mirror reflection in daylight. They and ε are means over polarisations. The film is free-standing and has that mean ε, and the sunlight is AM1.5G. The sphere is far smaller than the wavelength, and a value for a range is a mean over photon energy.", "These are the figures of the magnetic order that is given, and can change much with that order. The plasma energy and colour can be far off if the moments are false.", "The lowest plasmon is taken as the first energy at which ε₁ rises through zero with an ε₂ under 2, or under 5 if that zero is sharp. The strongest peak of energy loss can lie far higher. Over 8 eV ε₁ often grazes zero, so the plasmon can be many eV wide, and another zero could have counted. Its energy hasn't been tested against measurement.", "The remaining notes are on the crystal's structure and ground state.", "r²SCAN can give a metal moments that are too large, or that the real one lacks, and can choose the wrong order."], "values": {"unscreened_plasma_energy_of_free_electrons_eV": 3.64, "least_unscreened_plasma_energy_over_polarisations_eV": 3.47, "polarisation_of_plasmon_and_onset": "along c", "lowest_plasmon_eV": 14.36, "interband_onset_eV": null, "reflectance_percent": {"450 nm": 48, "550 nm": 55, "633 nm": 58, "650 nm": 58}, "permittivity_at_633_nm": {"ε1": -4.4, "ε2": 19}, "interband_ε2": {"0.5 eV": 59, "0.75 eV": 45, "1 eV": 36, "1.25 eV": 24, "1.5 eV": 24, "2 eV": 18, "3 eV": 11, "5 eV": 11}, "plasmonic_quality_−ε1/ε2_at_633_nm": 0.22, "colour_CIELAB": {"L*": 79, "a*": 1, "b*": 6, "C*": 6}, "sunlight_absorbed_by_an_opaque_piece_percent": 42, "daylight_through_a_10_nm_film_percent": 27, "width_of_hyperbolic_range_eV": 0.0, "absorption_of_a_small_sphere_in_water_um2_per_um3": {"400 to 700 nm": 18, "700 to 1350 nm": 5.6}, "mean_interband_ε2_from_800_to_2500_nm": 35}, "structure": {"cell": {"a": 5.599, "c": 13.337}, "sites": [["Y", "6c", 0, 0, 0.3745], ["Mn", "3a", 0, 0, 0], ["Al", "9d", 0.5, 0, 0.5]], "relaxed_in": "r²SCAN", "starting_structure": "a calculated one, made by putting other elements into a structure from the Materials Project or the Crystallography Open Database and relaxing it with the learned potential PET-OMat"}, "ground_state": {"method": "r²SCAN", "program": "dft", "energy_above_hull_meV_per_atom": 0, "magnetic_order": "ferromagnetic"}, "notes_on_the_results": {"notes": ["The free electrons' plasma energy is 3.64 eV (3.5 across c and 4.0 along c). The plasmon is given for light polarised along c, where the crystal conducts best. That polarisation's ε₁ first rises through zero at 1.22 eV, but with an ε₂ of 19 that is too damped to count as a plasmon. The lowest zero that is sharp, or has little loss, is the plasmon at 14.36 eV.", "Up to 8 eV, the mean ε₂ of the transitions between bands has a local peak of 11 at 5.0 eV. For light polarised along c, the ε₂ of the transitions between bands is already over 1 at 0.3 eV, the lowest energy that is looked at, so no onset is given. A clear window, in which it stays under 1 just above the plasmon, is looked for only where the plasmon lies under 5 eV.", "At 633 nm, by axis, ε is −6.8 + 20i across c and 0.55 + 18i along c. Depending on the polarisation, it reflects 61% across c and 52% along c, a contrast of 9 points.", "The absorption of a small sphere of it in water has no strong, clear peak between 0.5 and 5 eV, but rises to 49 μm² per μm³ by 5 eV. The sphere's plasmon needs ε₁ near −3.5 and a small ε₂.", "From 2.51 eV to 3.15 eV, ε₁ is negative for one polarisation and positive for another, and that is the widest of several such stretches. But to count as hyperbolic it has to be larger in size than ε₂ in both, and no such range is 0.05 eV wide. Within that stretch it comes nearest at 2.76 eV, where ε is −1.6 + 13i across c and 0.54 + 13i along c."]}, "run_times": {"this_property": ["r²SCAN single point with independent-particle optics (6 atoms, 1,024 k-points, 51 empty bands, k·p interpolation between the k-points, spin-polarised): 36 min on 4 vCPUs (AMD EPYC)."]}}